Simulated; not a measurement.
{"formula": "Hf3NbFe8", "space_group": "R3m", "property": "magnetic ground state among collinear orders", "method": {"name": "r²SCAN", "program": "dft", "known_error": "On metals of V to Ni other than oxides and halides in our tests, it told rightly whether a magnet has a net moment or is an antiferromagnet in 82 of 96, made strong magnets' net moments 14% too large on average, and gave moments to 13 of 22 that have no magnetic order. Its competing phases and elements may have used any of our builds. Put on one zero, their energies agreed within 0.13 meV per atom in nine of ten, but about one magnetic run in fifty ended in another state."}, "notes": ["The moments are spins alone, and a site's is that within a sphere whose radius is about 0.4 of its atom's shortest bond.", "A label such as Hf1 counts that element's sites, in the structure's order.", "The values with spin–orbit coupling rest on a further run, with no atom moved and the spins started along c. All the others leave it out.", "The polarisation is averaged over about 0.1 eV.", "Moments that are too large can reverse the polarisation's sign, as they do in iron.", "r²SCAN puts the magnetic metals Cr, Fe and Co too low in energy beside many of their compounds, so one that has been made can seem unstable, most of all where that element is among its competing phases.", "In our tests r²SCAN made most magnetic metals' net moments too large, a few by over half. A weak moment can be several times too large, and even a large one may not be real."], "caution": "Some of these results are doubtful; see the notes after them.", "values": {"magnetic_order": "ferrimagnetic", "kind_of_order_is_decided_in_this_method": true, "net_moment_μB_per_formula_unit": 14.78, "magnetisation_T": 1.01, "site_moments_μB": {"Hf1": -0.48, "Hf2": -0.56, "Hf3": -0.52, "Nb": -0.84, "Fe1": 2.46, "Fe2": 2.43, "Fe3": 2.45, "Fe4": 2.46}, "spin_polarisation_at_fermi_level_percent": 0, "with_spin_orbit": {"sizes_of_spin_moments_μB": {"Hf": 0.51, "Nb": 0.82, "Fe": 2.45}, "net_spin_moment_μB_per_formula_unit": 14.83}, "without_it_on_the_same_k_points": {"sizes_of_spin_moments_μB": {"Hf": 0.52, "Nb": 0.83, "Fe": 2.45}, "net_spin_moment_μB_per_formula_unit": 14.8}, "list_of_orders": [{"order": "parallel spins on Fe1, Fe2, Fe3 and Fe4 with Hf2, Hf3 and Nb opposed", "energy_meV_per_magnetic_atom": 0}, {"order": "spins opposed in all of the Fe1–Fe4 pairs at 2.46 Å, none of the Fe1–Fe3 pairs at 2.47 Å, none of the Fe2–Fe4 pairs at 2.48 Å and none of the Fe2–Fe3 pairs at 2.48 Å", "energy_meV_per_magnetic_atom": 44}, {"order": "spins opposed in none of the Fe1–Fe4 pairs at 2.46 Å, all of the Fe1–Fe3 pairs at 2.47 Å, none of the Fe2–Fe4 pairs at 2.48 Å and none of the Fe2–Fe3 pairs at 2.48 Å", "energy_meV_per_magnetic_atom": 48}]}, "structure": {"cell": {"a": 4.947, "c": 24.235}, "sites": [["Hf", "3a", 0, 0, 0], ["Hf", "3a", 0, 0, 0.1256], ["Hf", "3a", 0, 0, 0.5017], ["Nb", "3a", 0, 0, 0.626], ["Fe", "3a", 0, 0, 0.3132], ["Fe", "3a", 0, 0, 0.8133], ["Fe", "9b", 0.1667, 0.8333, 0.3962], ["Fe", "9b", 0.1667, 0.8333, 0.8971]], "relaxed_in": "r²SCAN", "starting_structure": "a calculated one from the Alexandria database"}, "ground_state": {"method": "r²SCAN", "program": "dft", "energy_above_hull_meV_per_atom": 5}, "notes_on_the_results": {"notes": ["By their coarse meshes of k-points, the list's energies can be several meV off.", "This is the lowest state found from 20 collinear starts. The list's distances and energies, per Fe, are from rougher runs with fewer k-points, on the structure relaxed from parallel spins. With the two compared states relaxed and with the full k-points, the best other state of short period whose large spins aren't parallel (spins opposed in all of the Fe1–Fe4 pairs at 2.46 Å, none of Fe1–Fe3 at 2.47 Å, all of Fe2–Fe4 at 2.48 Å and none of Fe2–Fe3 at 2.48 Å) lies 102 meV per Fe higher. An order that turns over less often, as with two layers up and two down, or unevenly, as with one spin in four, lies closer to parallel spins, at +42 meV per Fe with the full k-points, but isn't counted as the best other state. At least one more order whose period is longer than the shortest in its direction lies closer too, and isn't counted either. The list leaves out further states, from +73 up."]}}